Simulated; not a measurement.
{"material": "amorphous SiO₂/largely crystalline HfO₂ with an oxide layer of 75% Ac and 25% Lu", "family": "dipole layers between amorphous silica and largely crystalline hafnia", "design": {"dopant": "Ac", "codopant": "Lu", "share": 25}, "added_cations_1e14_per_cm2": {"Ac": 5.44, "Lu": 1.81}, "method": "Learned potentials made this structure. NEP89 quenched the two films, and PET-MAD relaxed them, and then, with every mass set to 25 u, melted the middle of the stack at 5000 K, held it at 3200 K for 4.5 ps, cooled it to 1400 K in 9 ps and then to 100 K, and relaxed it. r²SCAN at 500 eV (PAW, Γ point, dipole correction) then relaxed it for up to 12 steps, towards 0.12 eV/Å. Atoms tagged 0 stayed where the potentials put them, and those tagged 2 moved as one body. The undoped stacks' and crystalline oxides' values were calculated beforehand in the DFT code, with the same PAW files. A threshold shift is the vacuum step of a blank, which is the same stack with a layer of HfO₂, less this stack's.", "check_against_measurements": "This method missed its check: for six elements, differences between mean shifts were 0.32 V off, where 0.25 was allowed and predicting no change gives 0.44. That supports a large change's direction, and not its size. The other quantities are unchecked. No measured shift was compared for Ac. No measured shift was compared for Lu.", "limits": "There is no silicon channel, gate metal or fixed charge, and the layer was put at the interface by hand. The potentials have no explicit long-range electrostatics. PET-MAD's energies favour large dipoles more than r²SCAN's do, so it probably exaggerates differences between layers. The slab's free faces can set its gap. The melt's height is fixed by an assumed volume for each oxide, which the added thickness mostly repeats.", "note": "This is one small glass. Its step scatters from glass to glass by 0.6 to 1.2 V, depending on the layer, so only the mean of many is a prediction. A state's shares are as the DFT code divides it among the atoms, and another division would give other shares.", "zero_of_the_shifts": "The blank only adds HfO₂ to HfO₂, which should shift nothing, yet its vacuum step lies 0.26 ± 0.05 V from that of the stack with no layer, for an unknown cause. So the zero of these shifts is unsure by about that much, and those from the blank were mostly more negative than the measured ones.", "threshold_shift_of_all_cells_V": {"mean": -0.499, "standard_error": 0.071, "cells": 128, "mean_from_the_stack_with_no_layer": -0.234}, "r2SCAN": {"vacuum_step_hafnia_less_silica_eV": -0.575, "slab_gap_eV": 4.167, "highest_filled_state_shares": {"O": 0.95, "Si": 0.0, "Hf": 0.05, "Ac": 0.0, "Lu": 0.0}, "lowest_empty_state_shares": {"O": 0.65, "Si": 0.04, "Hf": 0.16, "Ac": 0.09, "Lu": 0.06}, "threshold_shift_V": -0.996, "largest_force_left_eV_per_angstrom": 0.261, "dopants": {"Ac": {"effective_coordination_number": 5.86, "oxygen_bond_angstrom": 2.543, "share_of_its_oxygens_on_Si": 0.5, "share_of_its_oxygens_on_Hf": 0.61}, "Lu": {"effective_coordination_number": 4.56, "oxygen_bond_angstrom": 2.216, "share_of_its_oxygens_on_Si": 0.2, "share_of_its_oxygens_on_Hf": 0.8}}, "Si_O_Si_bridges": 41, "oxygens_on_one_Si": 15, "O_O_bonds": 0}, "structure_from_the_learned_potentials": {"cell_angstrom": [10.5, 10.5, 30.0], "elements": "O Si Si O O Si Si O O Si O O O O O O Si Si O O O O O Si O O O O O Si O O Si Si Si O O O O O Si O Si O O Si O Si O O O O O O Si Si Si O Si O Si O O O O O Si Si Si O O O O O O O Hf O O Hf Hf O Hf O Hf O O Hf O O O Hf O O Hf O Hf O O Hf O O O O Hf O O O Hf Hf O O O Hf O Hf O Hf O O O Hf O Hf O Hf O O O Hf O O Hf O O Hf O Hf O O O Hf O O O O Ac Ac O Ac O Lu O O O Ac O O O Lu Ac O O Ac", "tags": "01110110100100100000110011110000010110001101001101000110001101001101100012212112121121211212222111121122221221122221211121122112121112212211212211111111111111111111", "positions_angstrom": [[3.617, 1.126, 7.575], [1.147, 9.772, 14.019], [7.629, 0.687, 12.03], [8.152, 0.95, 10.514], [2.63, 7.328, 5.748], [8.344, 5.554, 12.816], [1.427, 1.933, 10.882], [6.095, 4.151, 5.985], [6.209, 8.814, 14.332], [1.507, 3.139, 6.371], [9.418, 0.23, 6.202], [1.91, 8.307, 10.172], [2.141, 4.634, 6.132], [0.182, 6.115, 6.194], [6.072, 0.996, 12.287], [10.441, 2.784, 6.039], [6.279, 2.517, 6.176], [1.749, 6.162, 6.524], [7.219, 9.412, 7.054], [8.988, 1.961, 8.125], [3.439, 0.631, 17.253], [8.51, 1.485, 13.16], [2.459, 2.173, 5.474], [8.832, 9.543, 7.155], [6.126, 3.162, 10.412], [5.656, 8.12, 11.705], [7.468, 6.948, 10.315], [4.494, 3.818, 12.307], [9.32, 8.074, 6.759], [2.61, 7.685, 8.844], [4.846, 8.746, 6.515], [6.202, 2.205, 7.774], [6.778, 5.261, 6.976], [8.289, 2.572, 18.414], [9.443, 6.507, 7.13], [0.21, 1.132, 10.156], [9.28, 5.01, 13.985], [1.699, 2.822, 7.966], [9.465, 6.393, 8.762], [7.808, 2.2, 5.724], [0.932, 8.245, 11.468], [5.346, 5.712, 10.862], [3.26, 8.761, 6.292], [0.719, 3.122, 15.842], [5.09, 1.649, 5.459], [9.194, 1.832, 6.5], [2.826, 1.662, 10.064], [6.786, 8.355, 12.88], [9.324, 9.931, 8.653], [9.252, 5.513, 11.42], [3.969, 6.852, 9.158], [2.619, 8.9, 7.769], [6.53, 4.688, 8.476], [0.837, 9.554, 12.415], [5.849, 4.303, 11.558], [3.077, 2.262, 8.602], [6.088, 8.315, 7.421], [6.265, 6.781, 6.931], [9.038, 6.693, 10.291], [1.833, 1.585, 12.41], [3.602, 1.123, 5.944], [7.105, 4.5, 12.54], [8.343, 5.433, 6.631], [1.749, 6.509, 8.132], [7.821, 9.594, 12.498], [4.794, 2.432, 19.18], [5.746, 3.326, 8.853], [9.3, 0.902, 9.364], [5.836, 7.256, 10.277], [5.972, 8.356, 9.054], [3.092, 10.142, 5.441], [4.138, 3.494, 8.702], [0.827, 7.953, 18.669], [0.163, 7.781, 22.535], [0.212, 9.532, 24.49], [6.642, 9.666, 20.774], [1.578, 9.531, 23.015], [6.593, 5.865, 20.79], [1.548, 9.436, 16.814], [6.826, 2.524, 23.034], [0.037, 0.764, 20.398], [5.415, 0.779, 22.545], [0.058, 8.077, 16.802], [1.298, 2.499, 20.819], [9.418, 4.275, 24.126], [3.607, 8.051, 18.132], [8.27, 9.528, 24.555], [5.684, 4.1, 20.249], [5.601, 5.558, 18.377], [7.938, 4.274, 22.747], [9.111, 6.45, 20.106], [6.826, 6.025, 23.033], [3.013, 9.529, 24.549], [8.272, 6.028, 24.555], [1.577, 2.53, 23.012], [7.01, 7.89, 18.642], [2.329, 9.53, 18.823], [7.464, 3.858, 19.028], [6.513, 2.423, 21.005], [6.83, 9.526, 23.029], [0.935, 6.248, 16.132], [0.313, 0.477, 14.76], [5.456, 2.524, 24.506], [5.411, 4.274, 22.547], [1.576, 6.031, 23.015], [2.692, 7.781, 22.731], [1.801, 4.623, 18.263], [7.941, 7.776, 22.742], [9.416, 7.777, 24.125], [1.937, 4.365, 20.258], [9.377, 9.471, 20.239], [5.412, 7.77, 22.546], [8.271, 2.524, 24.559], [9.419, 0.778, 24.124], [5.457, 6.023, 24.506], [5.121, 1.833, 17.224], [0.161, 4.28, 22.534], [0.168, 4.597, 17.076], [3.856, 10.03, 20.072], [0.648, 8.321, 14.694], [0.214, 2.53, 24.491], [1.846, 6.452, 14.364], [4.299, 3.454, 16.471], [4.16, 4.278, 24.127], [5.456, 9.527, 24.496], [7.811, 9.682, 18.969], [8.687, 1.28, 19.391], [2.695, 0.778, 22.729], [3.798, 4.874, 20.178], [4.16, 7.777, 24.127], [1.404, 6.16, 20.881], [3.539, 6.628, 15.378], [7.722, 5.991, 18.799], [2.691, 4.283, 22.731], [0.212, 6.028, 24.492], [5.39, 0.77, 20.361], [0.166, 0.784, 22.533], [4.161, 0.777, 24.126], [1.332, 9.573, 20.774], [8.958, 9.341, 17.105], [7.943, 0.777, 22.739], [10.485, 7.713, 20.494], [3.014, 2.53, 24.542], [3.014, 6.031, 24.546], [9.194, 6.068, 17.375], [1.075, 3.508, 10.924], [4.248, 8.983, 15.912], [4.186, 1.603, 13.362], [1.944, 4.713, 13.512], [7.837, 0.227, 15.19], [1.676, 7.088, 12.369], [3.821, 5.312, 17.262], [7.471, 2.04, 17.092], [5.51, 0.846, 15.428], [9.966, 7.89, 10.898], [4.944, 7.62, 20.125], [6.136, 0.218, 18.451], [7.71, 7.026, 13.1], [9.744, 3.211, 18.136], [1.402, 1.142, 16.636], [0.038, 3.033, 13.486], [1.017, 0.696, 18.68], [2.753, 10.018, 14.261], [2.736, 5.165, 11.132]]}, "structure_after_r2SCAN": {"cell_angstrom": [10.5, 10.5, 30.0], "elements": "O Si Si O O Si Si O O Si O O O O O O Si Si O O O O O Si O O O O O Si O O Si Si Si O O O O O Si O Si O O Si O Si O O O O O O Si Si Si O Si O Si O O O O O Si Si Si O O O O O O O Hf O O Hf Hf O Hf O Hf O O Hf O O O Hf O O Hf O Hf O O Hf O O O O Hf O O O Hf Hf O O O Hf O Hf O Hf O O O Hf O Hf O Hf O O O Hf O O Hf O O Hf O Hf O O O Hf O O O O Ac Ac O Ac O Lu O O O Ac O O O Lu Ac O O Ac", "tags": "01110110100100100000110011110000010110001101001101000110001101001101100012212112121121211212222111121122221221122221211121122112121112212211212211111111111111111111", "positions_angstrom": [[3.617, 1.126, 7.575], [0.576, 9.644, 13.869], [7.136, 0.628, 11.816], [7.886, 0.877, 10.374], [2.63, 7.328, 5.748], [8.214, 5.624, 12.749], [1.277, 1.957, 10.742], [6.095, 4.151, 5.985], [5.817, 8.635, 14.171], [1.507, 3.139, 6.371], [9.418, 0.23, 6.202], [1.824, 8.212, 10.154], [2.141, 4.634, 6.132], [0.182, 6.115, 6.194], [5.559, 0.824, 11.951], [10.441, 2.784, 6.039], [6.279, 2.517, 6.176], [1.749, 6.162, 6.524], [7.219, 9.412, 7.054], [8.988, 1.961, 8.125], [2.812, 0.243, 17.089], [7.894, 1.504, 12.966], [2.459, 2.173, 5.474], [8.832, 9.543, 7.155], [6.146, 3.139, 10.406], [5.374, 7.954, 11.57], [7.274, 6.779, 10.204], [4.416, 3.758, 12.314], [9.32, 8.074, 6.759], [2.61, 7.685, 8.844], [4.846, 8.746, 6.515], [6.202, 2.205, 7.774], [6.778, 5.261, 6.976], [7.555, 2.345, 18.145], [9.443, 6.507, 7.13], [-0.001, 1.136, 10.192], [9.278, 5.199, 13.889], [1.699, 2.822, 7.966], [9.465, 6.393, 8.762], [7.808, 2.2, 5.724], [0.705, 8.18, 11.345], [5.207, 5.575, 10.779], [3.26, 8.761, 6.292], [-0.021, 2.901, 15.475], [5.09, 1.649, 5.459], [9.194, 1.832, 6.5], [2.728, 1.619, 10.034], [6.465, 8.279, 12.74], [9.324, 9.931, 8.653], [9.115, 5.502, 11.361], [3.969, 6.852, 9.158], [2.619, 8.9, 7.769], [6.53, 4.688, 8.476], [0.621, 9.51, 12.239], [5.757, 4.244, 11.561], [3.077, 2.262, 8.602], [6.088, 8.315, 7.421], [6.265, 6.781, 6.931], [8.852, 6.66, 10.224], [1.491, 1.609, 12.301], [3.602, 1.123, 5.944], [7.021, 4.507, 12.556], [8.343, 5.433, 6.631], [1.749, 6.509, 8.132], [7.424, 9.561, 12.341], [3.998, 2.139, 18.852], [5.746, 3.326, 8.853], [9.141, 0.878, 9.357], [5.616, 7.132, 10.137], [5.972, 8.356, 9.054], [3.092, 10.142, 5.441], [4.138, 3.494, 8.702], [0.094, 7.74, 18.336], [-0.67, 7.474, 22.165], [-0.622, 9.225, 24.12], [5.848, 9.332, 20.439], [0.744, 9.224, 22.645], [5.782, 5.573, 20.424], [0.759, 9.295, 16.506], [5.993, 2.217, 22.664], [-0.726, 0.5, 19.999], [4.582, 0.472, 22.175], [-0.629, 7.905, 16.488], [0.512, 2.208, 20.481], [8.585, 3.968, 23.756], [2.82, 7.841, 17.784], [7.437, 9.221, 24.185], [4.884, 3.804, 19.896], [4.769, 5.148, 17.96], [7.104, 3.967, 22.377], [8.279, 6.331, 19.587], [5.993, 5.718, 22.663], [2.18, 9.222, 24.18], [7.439, 5.721, 24.185], [0.744, 2.223, 22.642], [6.1, 7.59, 18.214], [1.607, 9.338, 18.474], [6.731, 3.609, 18.786], [5.714, 2.12, 20.649], [5.996, 9.219, 22.659], [0.254, 6.076, 16.045], [-0.397, 0.313, 14.466], [4.623, 2.217, 24.136], [4.577, 3.966, 22.177], [0.743, 5.724, 22.645], [1.859, 7.474, 22.361], [1.03, 4.268, 17.888], [7.108, 7.469, 22.372], [8.583, 7.47, 23.755], [1.136, 4.061, 19.872], [8.602, 9.207, 19.898], [4.579, 7.462, 22.177], [7.438, 2.217, 24.189], [8.585, 0.47, 23.754], [4.624, 5.715, 24.136], [4.441, 1.513, 16.945], [-0.672, 3.972, 22.164], [-0.652, 4.34, 16.693], [3.098, 9.72, 19.801], [0.018, 8.156, 14.395], [-0.62, 2.223, 24.121], [0.997, 6.135, 14.146], [3.402, 2.97, 16.033], [3.326, 3.971, 23.758], [4.622, 9.219, 24.126], [7.022, 9.312, 18.654], [7.919, 1.013, 19.063], [1.861, 0.471, 22.359], [2.99, 4.581, 19.845], [3.326, 7.47, 23.758], [0.55, 5.835, 20.504], [2.754, 6.343, 15.108], [6.875, 5.702, 18.356], [1.857, 3.976, 22.361], [-0.621, 5.721, 24.122], [4.623, 0.453, 20.016], [-0.668, 0.477, 22.163], [3.328, 0.47, 23.756], [0.547, 9.316, 20.418], [8.191, 9.047, 16.845], [7.11, 0.469, 22.369], [9.716, 7.46, 20.113], [2.181, 2.222, 24.172], [2.18, 5.724, 24.177], [8.247, 5.624, 16.906], [0.966, 3.521, 10.641], [3.674, 8.68, 15.656], [3.757, 1.572, 13.257], [1.507, 4.473, 13.283], [7.318, 0.105, 14.981], [1.288, 6.966, 12.27], [2.99, 4.918, 16.82], [6.691, 1.885, 16.826], [4.888, 0.533, 15.21], [9.724, 7.915, 10.78], [4.093, 7.282, 19.77], [5.432, -0.054, 18.129], [7.539, 7.06, 12.991], [9.015, 2.964, 17.85], [0.907, 0.964, 16.253], [-0.506, 2.852, 13.101], [0.302, 0.52, 18.31], [2.089, 10.084, 14.322], [2.599, 5.127, 11.17]]}, "run_times": ["melt and quench of 2 cells with the learned potential PET-MAD, 64 runs (164 atoms): 3,224 to 7,169 s each on 4 vCPUs (AMD EPYC, Intel Xeon).", "r²SCAN relaxation, 128 runs (164 atoms): 343 to 2,541 s each on 16 vCPUs (AMD EPYC, Intel Xeon).", "HSE06 single point, 4 runs (164 atoms): 760 to 2,092 s each on 16 vCPUs (AMD EPYC, Intel Xeon)."]}